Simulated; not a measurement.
{"formula": "PtRh3Te8", "space_group": "C2/m", "property": "optical response and colour of a metal", "method": {"name": "r²SCAN+rVV10", "program": "dft", "known_error": "In our tests on 21 metals, its reflectance near 633 nm missed the measured one by 4 percentage points in the median, but by 19 to 28 in copper, TiN and AuAl₂, and in an earlier test by 38 in VN."}, "notes": ["The spectrum is that of independent particles, without local fields or spin–orbit coupling. The free electrons' damping isn't calculated, but taken as 0.1 eV. The transitions between bands are smeared by 0.1 eV, and their lifetimes, which would smooth peaks and dips, are left out.", "A reflectance is a flat surface's at normal incidence, and the colour is that of its mirror reflection in daylight. They and ε are means over polarisations. The film is free-standing and has that mean ε, and the sunlight is AM1.5G. The sphere is far smaller than the wavelength, and a value for a range is a mean over photon energy.", "Local fields would change ε most for light polarised perpendicular to its layers.", "The lowest plasmon is taken as the first energy at which ε₁ rises through zero with an ε₂ under 2, or under 5 if that zero is sharp. The strongest peak of energy loss can lie far higher. Over 8 eV ε₁ often grazes zero, so the plasmon can be many eV wide, and another zero could have counted. Its energy hasn't been tested against measurement."], "values": {"unscreened_plasma_energy_of_free_electrons_eV": 4.61, "least_unscreened_plasma_energy_over_polarisations_eV": 3.79, "polarisation_of_plasmon_and_onset": "in the direction in which the crystal conducts best", "lowest_plasmon_eV": 18.98, "interband_onset_eV": null, "reflectance_percent": {"450 nm": 57, "550 nm": 56, "633 nm": 57, "650 nm": 57}, "permittivity_at_633_nm": {"ε1": -0.45, "ε2": 22}, "interband_ε2": {"0.5 eV": 26, "0.75 eV": 26, "1 eV": 23, "1.25 eV": 23, "1.5 eV": 24, "2 eV": 22, "3 eV": 12, "5 eV": 5.5}, "plasmonic_quality_−ε1/ε2_at_633_nm": 0.02, "colour_CIELAB": {"L*": 80, "a*": -1, "b*": -1, "C*": 1}, "sunlight_absorbed_by_an_opaque_piece_percent": 41, "daylight_through_a_10_nm_film_percent": 21, "width_of_hyperbolic_range_eV": 0.0, "absorption_of_a_small_sphere_in_water_um2_per_um3": {"400 to 700 nm": 15, "700 to 1350 nm": 5.3}, "mean_interband_ε2_from_800_to_2500_nm": 24}, "structure": {"cell": {"a": 10.689, "b": 7.932, "c": 8.68, "beta": 127.73}, "sites": [["Pt", "2a", 0, 0, 0], ["Rh", "2b", 0, 0.5, 0], ["Rh", "4f", 0.25, 0.25, 0.5], ["Te", "4i", 0.0433, 0, 0.3396], ["Te", "4i", 0.4594, 0, 0.665], ["Te", "8j", 0.2105, 0.2535, 0.1677]], "relaxed_in": "r²SCAN+rVV10", "starting_structure": "a calculated one from the Alexandria database"}, "ground_state": {"method": "r²SCAN+rVV10", "program": "dft", "energy_above_hull_meV_per_atom": 18, "magnetic_order": "none"}, "notes_on_the_results": {"notes": ["The free electrons' plasma energy is 4.61 eV (5.1 perpendicular to the ab plane, 4.9 along b and 3.8 along a). The plasmon is given for light polarised in the direction in which the crystal conducts best. That polarisation's ε₁ first rises through zero at 5.59 eV, but with an ε₂ of 4.4 that is too damped to count as a plasmon. With such a loss a zero counts only if its width is under a fifth of its energy, and this one's width is 5.56 eV. The lowest zero that is sharp, or has little loss, is the plasmon at 18.98 eV.", "Up to 8 eV, the mean ε₂ of the transitions between bands has local peaks of 8.4 at 4.5 eV and 5.6 at 7.1 eV. For light polarised in the direction in which the crystal conducts best, the ε₂ of the transitions between bands is already over 1 at 0.3 eV, the lowest energy that is looked at, so no onset is given. A clear window, in which it stays under 1 just above the plasmon, is looked for only where the plasmon lies under 5 eV.", "At 633 nm, by axis, ε is −4.8 + 22i perpendicular to the ab plane, −3.6 + 22i along b and 7.1 + 22i along a. Depending on the polarisation, the reflectance runs from 51 to 60%, a contrast of 9 points.", "The absorption of a small sphere of it in water has no strong, clear peak between 0.5 and 5 eV, but rises to 85 μm² per μm³ by 5 eV. The sphere's plasmon needs ε₁ near −3.5 and a small ε₂.", "From 0.90 eV to 2.42 eV, ε₁ is negative for one polarisation and positive for another, and that is the widest of several such stretches. But to count as hyperbolic it has to be larger in size than ε₂ in both, and no such range is 0.05 eV wide. Within that stretch it comes nearest at 1.08 eV, where ε is −8.2 + 29i nearly perpendicular to the ab plane and 4.7 + 16i at 3° from a."]}, "run_times": {"this_property": ["r²SCAN+rVV10 single point with independent-particle optics (12 atoms, 192 k-points, 48-point k-mesh for the optics, 201 bands, k·p interpolation between the k-points): 51 s on 16 vCPUs (Intel Xeon)."]}}